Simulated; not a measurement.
{"title": "SiH₄(g) + Cl* → SiH₃* + HCl(g), at a surface Si atom on Cl-covered Si(001)-2×1", "sort": "exchange with a surface group", "process": "epitaxy on Si from the vapour, or its doping, pretreatment or contamination", "equation": "SiH₄(g) + Cl* → SiH₃* + HCl(g)", "surface": "Cl-covered Si(001)-2×1: rows of dimers, eight to a cell. Each dangling bond bears Cl. The site is a surface Si atom. In the equation, * marks a group on the surface.", "molecules": ["silane"], "series": [{"series": "exchange with a surface group, as the reaction changes (crystal: Si; face: (001)-2×1; cover of the other sites: Cl; at a surface Si atom)", "what_changes": "the reaction", "here": "SiH₄(g) + Cl* → SiH₃* + HCl(g)"}, {"series": "exchange with a surface group, as the crystal changes (reaction: SiH₄(g) + Cl* → SiH₃* + HCl(g); face: (001)-2×1; cover of the other sites: Cl)", "what_changes": "the crystal", "here": "Si, at a surface Si atom"}, {"series": "exchange with a surface group, as the face changes (reaction: SiH₄(g) + Cl* → SiH₃* + HCl(g); crystal: Si; cover of the other sites: Cl)", "what_changes": "the face", "here": "(001)-2×1, at a surface Si atom"}, {"series": "exchange with a surface group, as the site's atoms change (reaction: SiH₄(g) + Cl* → SiH₃* + HCl(g); crystal: Si; face: (001)-2×1; cover of the other sites: Cl)", "what_changes": "the site's atoms", "here": "at a surface Si atom"}], "method": {"slab": "The slab has 7 atomic layers, and was built at the bulk's r²SCAN+rVV10 lattice constants. Its lowest two layers are held, as is the underside's ending of H. The top's reconstruction and cover were chosen, and weren't tested against others. For this record DFT relaxed all but the 64 held atoms of the slab's 160 (Si₁₁₂H₃₂Cl₁₆), in a periodic cell of 15.37 by 15.37 Å at 90° (2.36 nm²) that is 27.5 Å high.", "dft": "Plane-wave PAW DFT in our DFT code, with a cutoff of 510 eV (around which the plane waves fade out), the single k-point (0.25, 0.25), Gaussian smearing of 0.02 eV and a dipole correction. Each gas is one molecule in a box, at the same cutoff. Structures were converged on r²SCAN+rVV10's own forces, to 0.03 eV/Å unless a doubt says otherwise, by our optimiser, in which a learned potential only chooses the next point. Each energy is then a single point with a search for lower electronic states, magnetic ones included. The values in HSE06-D3(BJ), rev-vdW-DF2, RPBE and ωB97M-V are such single points on r²SCAN+rVV10's structures, and not those methods' own minima or saddles. RPBE has no dispersion term, so can put a state that dispersion binds, as it does a large adsorbed molecule, far too high.", "search": "Paths were searched with the potential PET-MAD (PET-MAD-S 1.6, learned from r²SCAN without spin), with D3(BJ) added. From 1 choice of reacting atoms it relaxed 103 poses with the bonds half made, tried to climb from 9 of them to saddles, and drove the bonds from 10 other starts, and found 18 paths, repeats included. 3 of the lowest paths were then tried in DFT. The record gives one that runs downhill from the gas if there is one, and otherwise the lowest, preferring those without side reactions. Each saddle has a negative curvature in DFT, and was followed down on both sides. A lower path, or another reaction altogether, may exist. Any barrier between the gas and the path's start wasn't searched for in DFT.", "clusters": "A value “on a cluster” is the slab's in ωB97M-V, plus the named method's less ωB97M-V's on H19ClSi10, which is cut from each structure around the reacting atoms, with H on its 15 cut bonds. A gas is its own cluster. Those runs are our DFT code's, all-electron and scalar-relativistic, with the functionals in x2c-TZVPPall with added diffuse functions, and with no counterpoise correction. CCSD(T) is on restricted Hartree–Fock orbitals, with a frozen core and frozen natural orbitals, in x2c-TZVPPall, and MP2 adds the step to x2c-QZVPPall with diffuse functions, without extrapolating. Whatever the cluster leaves out, such as most of a molecule's binding by dispersion, stays the hybrid's. As a test of the cut, the change from r²SCAN+rVV10 to ωB97M-V in the barrier differs by 0.11 eV between cluster and slab, or 6% of that value.", "zero_point_terms": "They are harmonic, from the vibrations of 10 atoms at and around the reacting bonds, with all the others held. Each is for r²SCAN+rVV10's own states, and needn't suit a method whose value is between others.", "warnings": "The optimiser's points go through the program's interface for dynamics, which can warn of a trajectory's energy whenever the search jumps to an unrelated structure. A real change of electronic state at a given structure shows against its single point, and is then listed as a doubt."}, "known_errors": ["This sort of step hasn't been checked against measurements. Where 17 of our saddles' energies from the gas were set against experiments, mostly for small molecules on silicon and metals, r²SCAN+rVV10 was off by 0.38 eV on average (70% of their mean size), and too low in 16. On the same structures the error was 0.30 eV (55%) in rev-vdW-DF2, 0.28 eV (51%) in RPBE.", "In 94 random steps of this kind, a second search with two to four times the tries found a path more than 0.1 eV lower, or one with no barrier, in 6, where barriers averaged 1.0 eV. Six slower ones hadn't ended, and neither search can find a mechanism that wasn't among its routes.", "On our structures, mostly of non-metals, VASP's single points repeated 133 of r²SCAN+rVV10's barriers to 0.008 eV on average (1% of their mean size), and 159 reaction energies to 0.012 eV (1%). A finer k-mesh moved such values by under 0.01 eV on average (under 1%), and by 0.17 eV at most.", "Energies are electronic ones, extrapolated to no smearing, with no zero-point, thermal or entropy terms and no spin–orbit coupling. They hold for this slab and coverage, and the slab's size wasn't varied for this case."], "doubts": ["Some of these results are doubtful; see the notes after them."], "reacting_bonds": {"site_and_mechanism": "the two bonds swap partners", "bonds_to_form": ["Si161–Si11", "H162–Cl159"], "bonds_to_break": ["Si161–H162", "Si11–Cl159"]}, "outcome": "Two saddles were found on the path.", "values": [{"quantity": "barrier", "definition": "The energy of saddle 2 less that of the path's start. It's the path's largest rise from a minimum to a later saddle.", "eV": {"r²SCAN+rVV10": 1.89, "CCSD(T) on a cluster": 2.06, "HSE06-D3(BJ)": 1.86, "rev-vdW-DF2": 1.78, "RPBE": 2.51, "ωB97M-V": 2.02}, "agreement": "The slab's 4 methods with dispersion span 0.24 eV, or 13% of r²SCAN+rVV10's value.", "zero_point_term_to_add_eV": {"r²SCAN+rVV10": -0.05}}, {"quantity": "saddle's energy from the gas", "definition": "The energy of saddle 2 less that of the reactants apart. It's negative where the saddle lies below the gas's level.", "eV": {"r²SCAN+rVV10": 1.78, "CCSD(T) on a cluster": 1.93, "HSE06-D3(BJ)": 1.7, "rev-vdW-DF2": 1.67, "RPBE": 2.63, "ωB97M-V": 1.88}, "agreement": "The slab's 4 methods with dispersion agree on the sign, and span 0.21 eV, or 12% of r²SCAN+rVV10's value. RPBE, without dispersion, has the same sign as r²SCAN+rVV10.", "zero_point_term_to_add_eV": {"r²SCAN+rVV10": -0.02}}, {"quantity": "reverse barrier", "definition": "The energy of saddle 2 less that of the path's end. It's the largest such rise on the way back from the path's end.", "eV": {"r²SCAN+rVV10": 1.07, "CCSD(T) on a cluster": 1.29, "HSE06-D3(BJ)": 1.13, "rev-vdW-DF2": 0.96, "RPBE": 1.06, "ωB97M-V": 1.22}, "agreement": "The slab's 4 methods with dispersion span 0.26 eV, or 24% of r²SCAN+rVV10's value.", "zero_point_term_to_add_eV": {"r²SCAN+rVV10": -0.07}}, {"quantity": "largest rise", "definition": "Each method's own largest rise from one state to a later one, between the reactants and the products, among the states that it calculated. In r²SCAN+rVV10 it's from the path's start to saddle 2.", "eV": {"r²SCAN+rVV10": 1.89, "CCSD(T) on a cluster": 2.06, "HSE06-D3(BJ)": 1.86, "rev-vdW-DF2": 1.78, "RPBE": 2.63, "ωB97M-V": 2.02}, "agreement": "The slab's 4 methods with dispersion span 0.24 eV, or 13% of r²SCAN+rVV10's value.", "zero_point_term_to_add_eV": {"r²SCAN+rVV10": -0.05}}, {"quantity": "adsorption energy", "definition": "The energy of the path's start less that of the reactants apart. It's negative where the gas binds, before it reacts. Only places near the reacting sites were searched.", "eV": {"r²SCAN+rVV10": -0.1, "CCSD(T) on a cluster": -0.13, "HSE06-D3(BJ)": -0.16, "rev-vdW-DF2": -0.11, "RPBE": 0.12, "ωB97M-V": -0.13}, "agreement": "The slab's 4 methods with dispersion agree on the sign, and span 0.06 eV. RPBE, without dispersion, has the opposite sign to r²SCAN+rVV10.", "zero_point_term_to_add_eV": {"r²SCAN+rVV10": 0.03}}, {"quantity": "reaction energy", "definition": "The energy of the products apart less that of the reactants apart. It's negative where the step releases energy. The surface after was relaxed from this path's end, and may not be in its lowest form.", "eV": {"r²SCAN+rVV10": 0.61, "CCSD(T) on a cluster": 0.53, "HSE06-D3(BJ)": 0.46, "rev-vdW-DF2": 0.56, "RPBE": 0.68, "ωB97M-V": 0.6}, "agreement": "The slab's 4 methods with dispersion agree on the sign, and span 0.15 eV, or 25% of r²SCAN+rVV10's value. RPBE, without dispersion, has the same sign as r²SCAN+rVV10.", "zero_point_term_to_add_eV": {"r²SCAN+rVV10": -0.01}}, {"quantity": "reaction energy before anything leaves", "definition": "The energy of the path's end less that of the reactants apart.", "eV": {"r²SCAN+rVV10": 0.71, "CCSD(T) on a cluster": 0.64, "HSE06-D3(BJ)": 0.57, "rev-vdW-DF2": 0.71, "RPBE": 1.57, "ωB97M-V": 0.67}, "agreement": "The slab's 4 methods with dispersion agree on the sign, and span 0.14 eV, or 20% of r²SCAN+rVV10's value. RPBE, without dispersion, has the same sign as r²SCAN+rVV10.", "zero_point_term_to_add_eV": {"r²SCAN+rVV10": 0.05}}, {"quantity": "desorption energy of what leaves", "definition": "The energy of the products apart less that of the path's end. It includes the surface's relaxation afterwards, and no barrier to it was searched for.", "eV": {"r²SCAN+rVV10": -0.1, "CCSD(T) on a cluster": -0.11, "HSE06-D3(BJ)": -0.11, "rev-vdW-DF2": -0.14, "RPBE": -0.89, "ωB97M-V": -0.06}, "agreement": "The slab's 4 methods with dispersion agree on the sign, and span 0.08 eV. RPBE, without dispersion, has the same sign as r²SCAN+rVV10.", "zero_point_term_to_add_eV": {"r²SCAN+rVV10": -0.06}}], "rate_constants": {"about": "log₁₀ of rates in s⁻¹ over one saddle at one site, by harmonic transition-state theory. Each takes its method's energies, and r²SCAN+rVV10's quantum vibrations of the atoms that the zero-point terms cover, with those under 50 cm⁻¹ raised to that. The spread is that of the methods with dispersion. It isn't the whole error, since tunnelling, other paths, anharmonic motion and the other atoms' entropy are left out. None is given where a barrier is too low for the theory, or from a molecule that the method binds by under 3kT. They haven't been checked against measurements, and aren't rates of growth or etching.", "tables": [{"of": "From the gas over saddle 2. It's for a free site and an ideal gas at 1 Torr, and holds while adsorbed molecules mostly desorb again. None is given where they would mostly fill the site.", "rates": [{"celsius": 400, "log10_per_second": {"r²SCAN+rVV10": -10.6, "CCSD(T) on a cluster": -11.6, "HSE06-D3(BJ)": -10.0, "rev-vdW-DF2": -9.7, "RPBE": -16.9, "ωB97M-V": -11.3}, "spread_in_decades": 1.9}, {"celsius": 600, "log10_per_second": {"r²SCAN+rVV10": -7.4, "CCSD(T) on a cluster": -8.2, "HSE06-D3(BJ)": -6.9, "rev-vdW-DF2": -6.7, "RPBE": -12.3, "ωB97M-V": -8.0}, "spread_in_decades": 1.5}, {"celsius": 800, "log10_per_second": {"r²SCAN+rVV10": -5.3, "CCSD(T) on a cluster": -6.0, "HSE06-D3(BJ)": -4.9, "rev-vdW-DF2": -4.8, "RPBE": -9.3, "ωB97M-V": -5.8}, "spread_in_decades": 1.2}, {"celsius": 1000, "log10_per_second": {"r²SCAN+rVV10": -3.9, "CCSD(T) on a cluster": -4.4, "HSE06-D3(BJ)": -3.6, "rev-vdW-DF2": -3.4, "RPBE": -7.2, "ωB97M-V": -4.3}, "spread_in_decades": 1.0}]}]}, "states": {"about": "All of these are r²SCAN+rVV10's, unless a key names another method. An atom's number is its place in the cell, and a bonded neighbour is any atom within about 1.3 times the sum of the covalent radii, which at a saddle can be a mere contact. Energies count from the surface before the step, with any arriving gas far away. An imaginary wavenumber is from DFT's curvature along a direction that the optimiser's model gave, so its size is a lower limit. Stiff vibrations are the harmonic ones above 1300 cm⁻¹, of the atoms around the reacting bonds alone. Bader's charges are left out where their basins were doubtful, and on a slab with covalent bonds between like atoms, where their signs can mislead. Löwdin's are on another scale, and are too positive by the electrons that their orbitals miss, as their mean shows. A slab's gap and edges are those of the whole thin slab at its k-points, surface states and underside included, so they aren't the material's own. Those points omit Γ, so they can overstate even the slab's gap, and serve only to compare states. Where a molecule has no bound empty level, its LUMO is a state of its box. The dipole is the whole cell's, and is positive where its positive end is on top.", "in_order": [{"state": "the surface before the step", "is": "a minimum", "lengths_Å": {"Si11–Cl159": 2.06}, "bonded_neighbours_Å": {"Si11": "Cl159 2.06, Si23 2.36, Si27 2.36, Si12 2.42", "Cl159": "Si11 2.06"}, "loewdin_charges_e": {"Si11": 0.37, "Cl159": -0.2, "mean of all atoms": 0.04}, "gap_eV": {"r²SCAN+rVV10": 1.84, "HSE06-D3(BJ)": 2.3}, "band_edges_from_the_vacuum_eV": {"r²SCAN+rVV10": {"highest_filled": -6.37, "lowest_empty": -4.54}, "HSE06-D3(BJ)": {"highest_filled": -6.71, "lowest_empty": -4.41}}, "dipole_e_Å": -1.19}, {"state": "the arriving gas", "is": "a molecule of SiH₄", "lengths_Å": {"Si161–H162": 1.48}, "stiff_vibrations_per_cm": [2237, 2242, 2243, 2244], "bonded_neighbours_Å": {"Si161": "H164 1.48, H163 1.48, H162 1.48, H165 1.48", "H162": "Si161 1.48"}, "loewdin_charges_e": {"Si161": 0.56, "H162": -0.08, "mean of all atoms": 0.05}, "homo_lumo_gap_eV": {"r²SCAN+rVV10": 8.81, "HSE06-D3(BJ)": 9.0}}, {"state": "the path's start", "is": "a minimum", "energy_eV": -0.1, "lengths_Å": {"Si161–Si11": 5.37, "H162–Cl159": 3.21, "Si161–H162": 1.48, "Si11–Cl159": 2.06}, "stiff_vibrations_per_cm": [2228, 2232, 2232, 2271], "bonded_neighbours_Å": {"Si11": "Cl159 2.06, Si27 2.36, Si23 2.36, Si12 2.42", "Cl159": "Si11 2.06", "Si161": "H162 1.48, H163 1.48, H164 1.48, H165 1.48", "H162": "Si161 1.48"}, "loewdin_charges_e": {"Si11": 0.37, "Cl159": -0.19, "Si161": 0.54, "H162": -0.09, "mean of all atoms": 0.04}, "gap_eV": {"r²SCAN+rVV10": 1.83, "HSE06-D3(BJ)": 2.3}, "dipole_e_Å": -1.21}, {"state": "saddle 1", "is": "a saddle", "energy_eV": 1.49, "lengths_Å": {"Si161–Si11": 3.21, "H162–Cl159": 2.91, "Si161–H162": 1.57, "Si11–Cl159": 2.9}, "angles_deg": {"H162–Si161–Si11": 13, "Cl159–Si11–Si161": 63, "Si161–H162–Cl159": 85, "Si11–Cl159–H162": 34}, "imaginary_wavenumber_per_cm": 102, "stiff_vibrations_per_cm": [1919, 2251, 2292, 2314], "bonded_neighbours_Å": {"Si11": "H162 1.72, Si27 2.31, Si23 2.33, Si12 2.40", "Cl159": "Si27 2.58", "Si161": "H163 1.47, H165 1.47, H164 1.48, H162 1.57", "H162": "Si161 1.57, Si11 1.72"}, "loewdin_charges_e": {"Si11": 0.32, "Cl159": -0.45, "Si161": 0.72, "H162": -0.13, "mean of all atoms": 0.04}, "gap_eV": {"r²SCAN+rVV10": 1.5, "HSE06-D3(BJ)": 1.98}, "dipole_e_Å": -0.8, "other_bonds_since_the_reactants": "Si27–Cl159 formed"}, {"state": "intermediate 1", "is": "a minimum", "energy_eV": 1.21, "lengths_Å": {"Si161–Si11": 4.06, "H162–Cl159": 3.25, "Si161–H162": 1.49, "Si11–Cl159": 3.62}, "other_bonds_since_the_reactants": "Si11–Si43 and Si27–Cl159 formed, and Si27–Si43 parted"}, {"state": "saddle 2", "is": "a saddle", "energy_eV": 1.78, "lengths_Å": {"Si161–Si11": 2.63, "H162–Cl159": 1.92, "Si161–H162": 1.68, "Si11–Cl159": 3.26}, "angles_deg": {"H162–Si161–Si11": 39, "Cl159–Si11–Si161": 66, "Si161–H162–Cl159": 129, "Si11–Cl159–H162": 24}, "imaginary_wavenumber_per_cm": 408, "stiff_vibrations_per_cm": [1526, 2241, 2277, 2297], "bonded_neighbours_Å": {"Si11": "H162 1.70, Si27 2.34, Si23 2.35, Si12 2.42, Si161 2.63", "Cl159": "none", "Si161": "H163 1.47, H165 1.47, H164 1.48, H162 1.68, Si11 2.63", "H162": "Si161 1.68, Si11 1.70"}, "loewdin_charges_e": {"Si11": 0.17, "Cl159": -0.46, "Si161": 0.64, "H162": 0.06, "mean of all atoms": 0.04}, "gap_eV": {"r²SCAN+rVV10": 1.79, "HSE06-D3(BJ)": 2.26}, "dipole_e_Å": -0.88}, {"state": "the path's end", "is": "a minimum", "energy_eV": 0.71, "lengths_Å": {"Si161–Si11": 2.35, "H162–Cl159": 1.31, "Si161–H162": 3.48, "Si11–Cl159": 3.62}, "stiff_vibrations_per_cm": [2219, 2234, 2245, 2546], "bonded_neighbours_Å": {"Si11": "Si161 2.35, Si23 2.37, Si27 2.37, Si12 2.41", "Cl159": "H162 1.31", "Si161": "H165 1.48, H163 1.48, H164 1.48, Si11 2.35", "H162": "Cl159 1.31"}, "loewdin_charges_e": {"Si11": 0.0, "Cl159": -0.18, "Si161": 0.43, "H162": 0.22, "mean of all atoms": 0.04}, "gap_eV": {"r²SCAN+rVV10": 1.84, "HSE06-D3(BJ)": 2.31}, "dipole_e_Å": -1.03}, {"state": "the surface after the step", "is": "a minimum", "lengths_Å": {"Si161–Si11": 2.35}, "stiff_vibrations_per_cm": [2229, 2245, 2255], "bonded_neighbours_Å": {"Si11": "Si161 2.35, Si23 2.37, Si27 2.37, Si12 2.41", "Si161": "H163 1.48, H164 1.48, H165 1.48, Si11 2.35"}, "loewdin_charges_e": {"Si11": -0.01, "Si161": 0.43, "mean of all atoms": 0.04}, "gap_eV": {"r²SCAN+rVV10": 1.84, "HSE06-D3(BJ)": 2.31}, "band_edges_from_the_vacuum_eV": {"r²SCAN+rVV10": {"highest_filled": -6.28, "lowest_empty": -4.44}, "HSE06-D3(BJ)": {"highest_filled": -6.61, "lowest_empty": -4.3}}, "dipole_e_Å": -1.06}, {"state": "the leaving gas", "is": "a molecule of HCl", "lengths_Å": {"H162–Cl159": 1.28}, "stiff_vibrations_per_cm": [2973], "bonded_neighbours_Å": {"Cl159": "H162 1.28", "H162": "Cl159 1.28"}, "loewdin_charges_e": {"Cl159": -0.19, "H162": 0.28, "mean of all atoms": 0.05}, "homo_lumo_gap_eV": {"r²SCAN+rVV10": 7.77, "HSE06-D3(BJ)": 8.29}}]}, "structures": {"about": "Positions in Å of the reacting groups and the atoms that hold them, with the vacuum along +z. The slab is periodic in its plane, so two bonded atoms may be printed a cell apart. The minima and saddles are r²SCAN+rVV10's.", "the path's start": "Si11 8.40 7.69 14.98; Si12 10.82 7.69 14.98; Si23 7.78 5.76 13.77; Si27 7.78 9.61 13.76; Cl159 7.67 7.71 16.91; Si161 9.58 5.93 19.92; H162 9.67 5.73 18.46; H163 8.25 5.49 20.40; H164 10.64 5.14 20.59; H165 9.77 7.37 20.23", "saddle 1": "Si11 8.50 7.65 14.82; Si12 10.90 7.67 14.94; Si23 7.77 5.72 13.73; Si27 7.68 9.61 13.91; Cl159 6.10 8.90 15.83; Si161 7.92 7.40 17.96; H162 8.38 7.22 16.47; H163 6.54 6.89 18.00; H164 8.89 6.53 18.67; H165 8.11 8.83 18.25", "saddle 2": "Si11 8.50 7.67 14.86; Si12 10.91 7.70 14.95; Si23 7.77 5.74 13.76; Si27 7.75 9.64 13.83; Cl159 5.86 9.25 15.98; Si161 8.09 7.40 17.45; H162 7.40 8.10 16.09; H163 6.79 6.87 17.89; H164 9.14 6.36 17.42; H165 8.53 8.65 18.10", "the path's end": "Si11 8.46 7.66 15.09; Si12 10.86 7.69 14.94; Si23 7.80 5.79 13.79; Si27 7.80 9.59 13.89; Cl159 5.90 9.63 16.72; Si161 8.14 7.35 17.40; H162 4.98 8.72 16.91; H163 6.77 6.90 17.72; H164 9.11 6.29 17.78; H165 8.49 8.61 18.11"}, "notes_on_the_results": {"doubts": ["The products apart lie below the path's end, so the surface or the molecule has rearranged, and the desorption energy is no plain binding energy.", "By intermediate 1, Si27–Si43 parted too. The equation doesn't show that, and the energies include it."]}, "run_times": ["relaxations with the learned potential PET-MAD and D3(BJ) (160 atoms): 26 s on 8 vCPUs (AMD EPYC).", "search for the step's paths with the learned potential PET-MAD and D3(BJ) (165 atoms): 3,842 s on 16 vCPUs (AMD EPYC).", "r²SCAN+rVV10 relaxation in our DFT code, with the learned potential PET-MAD choosing the steps, 3 runs (160 to 165 atoms): 49 to 131 s each on 16 vCPUs (AMD EPYC).", "r²SCAN+rVV10 single point in our DFT code, with a search for lower electronic states, 8 runs (160 to 165 atoms): 121 to 291 s each on 16 vCPUs (AMD EPYC, Intel Xeon).", "r²SCAN+rVV10 relaxation of a molecule in our DFT code, with the learned potential PET-MAD choosing the steps, 2 runs (2 to 5 atoms): 16 to 19 s each on 8 vCPUs (AMD EPYC).", "r²SCAN+rVV10 single point of a molecule in our DFT code, with a search for lower electronic states, 2 runs (2 to 5 atoms): 18 to 20 s each on 8 vCPUs (AMD EPYC).", "r²SCAN+rVV10 search for saddles and their ends in our DFT code, with the learned potential PET-MAD choosing the steps (165 atoms): 6,528 s on 16 vCPUs (Intel Xeon).", "rev-vdW-DF2 single point of a molecule in our DFT code, with a search for lower electronic states, 2 runs (2 to 5 atoms): 9 to 10 s each on 8 vCPUs (AMD EPYC).", "RPBE single point of a molecule in our DFT code, with a search for lower electronic states, 2 runs (2 to 5 atoms): 5 to 6 s each on 8 vCPUs (AMD EPYC).", "HSE06-D3(BJ) single point of a molecule in our DFT code, with a search for lower electronic states, 2 runs (2 to 5 atoms): 13 to 15 s each on 8 vCPUs (AMD EPYC).", "ωB97M-V single point of a molecule in our DFT code, with a search for lower electronic states, 2 runs (2 to 5 atoms): 27 to 37 s each on 8 vCPUs (AMD EPYC).", "rev-vdW-DF2 single point in our DFT code, with a search for lower electronic states (160 atoms): 108 s on 16 vCPUs (AMD EPYC).", "RPBE single point in our DFT code, with a search for lower electronic states (160 atoms): 100 s on 16 vCPUs (AMD EPYC).", "HSE06-D3(BJ) single point in our DFT code, with a search for lower electronic states (160 atoms): 22 s on one H200.", "ωB97M-V single point in our DFT code, with a search for lower electronic states (160 atoms): 75 s on one H200.", "rev-vdW-DF2 single points on 5 structures in our DFT code, with a search for lower electronic states (165 atoms): 811 s on 16 vCPUs (AMD EPYC).", "RPBE single points on 5 structures in our DFT code, with a search for lower electronic states (165 atoms): 539 s on 16 vCPUs (AMD EPYC).", "HSE06-D3(BJ) single points on 5 structures in our DFT code, with a search for lower electronic states (165 atoms): 98 s on one H200.", "ωB97M-V single points on 5 structures in our DFT code, with a search for lower electronic states (165 atoms): 371 s on one H200.", "r²SCAN+rVV10 force constants by finite differences in our DFT code, 6 runs (160 to 165 atoms): 530 to 1,544 s each on 16 vCPUs (AMD EPYC).", "r²SCAN+rVV10 force constants by finite differences in our DFT code, 2 runs (2 to 5 atoms): 19 to 48 s each on 8 vCPUs (AMD EPYC).", "single points of a molecule or a capped cluster in HSE06-D3(BJ), ωB97M-V, r²SCAN+rVV10, in a triple-zeta basis, in our DFT code, 8 runs (2 to 30 atoms): 3 to 59 s each on 8 vCPUs (AMD EPYC).", "CCSD(T) of a molecule or a capped cluster in a triple-zeta basis, with MP2 in a quadruple-zeta one, in our DFT code, 6 runs (25 to 30 atoms): 128 to 274 s each on 32 vCPUs (AMD EPYC, Intel Xeon).", "CCSD(T) of a molecule or a capped cluster in a triple-zeta basis, with MP2 in a quadruple-zeta one, in our DFT code, 2 runs (2 to 5 atoms): 4 to 6 s each on 8 vCPUs (AMD EPYC)."]}